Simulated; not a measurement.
{"formula": "VFeAl", "space_group": "I4mm", "property": "magnetic moments under pressure", "method": {"name": "r²SCAN, from cells of slightly less and more volume with the shape and atoms relaxed, at 0 K", "program": "dft", "known_error": "In our tests of r²SCAN on three strongly magnetic metals, the net moment's fall with pressure was within 12% of the measured one in two of them, but three times too small in YFe₂, and in 29 crystals whose d ln m/d ln V was 1 or more, another meta-GGA found no magnetic order in half, and typically differed by a factor of two in the rest."}, "notes": ["The remaining notes are on the crystal's structure and ground state.", "r²SCAN puts the magnetic metals Cr, Fe and Co too low in energy beside many of their compounds, so one that has been made can seem unstable, most of all where that element is among its competing phases.", "r²SCAN can give a metal moments that are too large, or that the real one lacks, and can choose the wrong order."], "caution": "The crystal's structure or ground state is in some doubt; see the notes after the results.", "structure": {"cell": {"a": 2.94, "c": 8.907}, "sites": [["V", "2a", 0, 0, 0], ["Fe", "2a", 0, 0, 0.3595], ["Al", "2a", 0, 0, 0.6879]], "relaxed_in": "r²SCAN", "starting_structure": "a calculated one from the Alexandria database"}, "values": {"log_moment_slope_with_log_volume": 4.2, "hydrostatic_bulk_modulus_GPa": 123}, "ground_state": {"method": "r²SCAN", "program": "dft", "energy_above_hull_meV_per_atom": 97, "magnetic_order": "ferrimagnetic", "kind_of_order_is_decided_in_this_method": false}, "notes_on_the_results": {"notes": ["With 2% less and more volume (steps of 0.02 in ln V), and the shape and atoms relaxed, in the same magnetic order, the pressure changes by +2.58 and −2.34 GPa, which is a bulk modulus of 123 GPa. Each 1% of volume changes a by 0.37% and c by 0.26%.", "The integral of the spin density's size, which is 0.99 μB per atom, changes by −8.32% when squeezed and by +8.50% when stretched, so d ln m/d ln V is 4.20. The net moment changes by −0.015 and −0.008 μB per formula unit.", "The remaining notes are on the crystal's structure and ground state.", "The magnetic order is undecided, since the lowest states are too close to rank with confidence."]}, "run_times": {"this_property": ["r²SCAN relaxation in a fixed cell, 7 runs (3 atoms, 6,561 k-points, spin-polarised): from 9 s (1 step) to 40 s (3 steps) on 16 vCPUs, summing to 2.2 min."]}}